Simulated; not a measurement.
{"formula": "Ca6Te5", "space_group": "C2/m", "property": "effective masses", "method": {"name": "r²SCAN+rVV10 without spin–orbit coupling or phonons, as the bare bands' conductivity masses, averaged over each edge's carriers at 300 K", "program": "The DFT code and BoltzTraP2 26.3.1", "known_error": "In our tests against HSE06 with spin–orbit coupling, r²SCAN's mean masses were 8% off for the electrons of 12 semiconductors and 13% off for the holes of nine, which were mostly too light."}, "notes": ["A carrier's mass is the harmonic mean over directions.", "The distance to the next band is the least at one k-point, among the states within 0.1 eV of the edge.", "Coordinates of k are in the reciprocal axes of the conventional cell."], "caution": "The crystal's structure or ground state is in some doubt; see the notes after the results.", "structure": {"cell": {"a": 7.691, "b": 13.314, "c": 7.692, "beta": 109.52}, "sites": [["Ca", "4i", 0.2582, 0, 0.7465], ["Ca", "8j", 0.2432, 0.3382, 0.7445], ["Te", "2a", 0, 0, 0], ["Te", "4g", 0, 0.331, 0], ["Te", "4h", 0, 0.1664, 0.5]], "relaxed_in": "r²SCAN+rVV10", "starting_structure": "a calculated one from the Alexandria database"}, "values": {"electron_mass_mₑ": 0.57, "electron_masses_by_direction_mₑ": {"at 9° from [10−1]": 0.52, "at 9° from [101]": 0.55, "along b": 0.65}, "electron_density_of_states_mass_mₑ": 1.3, "effective_density_of_conduction_states_at_300_K_per_cm3": 3.7e+19, "conduction_bottom_at": "zone-boundary point k = (0, 1, 0)", "distance_to_the_next_conduction_band_eV": 0.38, "hole_mass_mₑ": 2.5, "hole_masses_by_direction_mₑ": {"at 6° from [101]": 1.1, "along b": 6.2, "at 6° from [10−1]": 7.2}, "hole_density_of_states_mass_mₑ": 6.0, "effective_density_of_valence_states_at_300_K_per_cm3": 3.7e+20, "valence_top_at": "near k = (0.36, 0.38, 0.17)", "distance_to_the_next_valence_band_eV": 2.04}, "ground_state": {"method": "r²SCAN+rVV10", "program": "dft", "energy_above_hull_meV_per_atom": 68, "magnetic_order": "none"}, "notes_on_the_results": {"notes": ["The remaining notes are on the crystal's structure and ground state.", "In r²SCAN+rVV10, a gap as narrow as this crystal's is often half the real one, or less."]}, "run_times": {"this_property": ["r²SCAN+rVV10 single point with band energies, 6 runs (11 atoms, 4×4×4 k-mesh): from 8 s (bands at 26 k-points) to 23 s (bands at 320 k-points) on 16 vCPUs (AMD EPYC), summing to 99 s.", "r²SCAN+rVV10 single point with band energies (11 atoms, 4×4×4 k-mesh, bands at 1 k-point): 12 s on 4 vCPUs (AMD EPYC).", "BoltzTraP2, band interpolation and Boltzmann transport (11 atoms, 3 bands, 589 irreducible k-points): 28 s on 4 vCPUs (AMD EPYC).", "Together these used 29 vCPU-minutes."]}}